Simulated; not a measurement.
{"formula": "Cs3Ho2TmTe6", "space_group": "C2/m", "property": "band gap", "method": {"name": "HSE06, without phonons or spin–orbit coupling, but for the values that name the coupling", "program": "our DFT code", "known_error": "In our tests on six semiconductors with 4f electrons in the core, HSE06's gap was narrower than the measured one, mostly an edge of absorption, by 0.35 eV on average and by up to 0.6."}, "notes": ["HSE06's band edges were sought on its k-mesh, at points where the ground state's bands lie at or near their edges, and where its own levels pointed to a narrower gap. So a place that symmetry doesn't fix is usually taken from those bands, and is only rough.", "Real 4f levels can lie within the gap, and absorb light below it.", "Coordinates of k are in the reciprocal axes of the conventional cell.", "The remaining notes are on the crystal's structure and ground state.", "Ho and Tm are calculated as trivalent, with their 4f electrons held in the core, so those moments and levels are left out. Their PAW files are pslibrary's, regenerated with an added f projector that was set by agreement with VASP.", "Tm's empty 4f level may really lie below the conduction band, and narrow the gap.", "The ground state's values with spin–orbit coupling are our DFT code's without it, plus the changes that VASP finds in r²SCAN, since our DFT code can't add it with our PAW files that hold 4f electrons in the core."], "caution": "The crystal's structure or ground state is in some doubt; see the notes after the results.", "values": {"band_gap_eV": 1.9, "gap_type": "indirect", "valence_top_at": "Γ", "conduction_bottom_at": "zone-boundary point k = (0.5, 0.5, −0.5)", "least_direct_gap_eV": 2.57, "least_direct_gap_at": "near k = (0.51, 0.29, −0.45)", "band_gap_with_spin_orbit_eV": 1.59, "least_direct_gap_with_spin_orbit_eV": 2.38}, "structure": {"cell": {"a": 7.73, "b": 13.389, "c": 9.215, "beta": 106.24}, "sites": [["Cs", "2a", 0, 0, 0], ["Cs", "4g", 0, 0.3325, 0], ["Ho", "4h", 0, 0.1666, 0.5], ["Tm", "2d", 0, 0.5, 0.5], ["Te", "4i", 0.232, 0, 0.6901], ["Te", "8j", 0.2289, 0.3343, 0.6897]], "relaxed_in": "r²SCAN+rVV10", "starting_structure": "a calculated one from the Alexandria database"}, "ground_state": {"method": "r²SCAN+rVV10", "program": "our DFT code", "energy_above_hull_meV_per_atom": 1, "band_gap_eV": 1.52, "band_gap_with_spin_orbit_eV": 1.22, "magnetic_order_without_4f_moments": "none"}, "notes_on_the_results": {"notes": ["The gap with spin–orbit coupling is HSE06's, less the 0.31 eV that the coupling takes from the gap in VASP's r²SCAN on this structure. That is only an estimate, and may be too wide, since VASP's band edges weren't searched for. The least direct gap with it is estimated in the same way. The coupling can't be added in our DFT code, since our PAW files with 4f electrons in the core are only scalar-relativistic.", "The remaining notes are on the crystal's structure and ground state.", "The ground state's band edges weren't searched for again with spin–orbit coupling, so its gap with that may be too wide."]}, "run_times": {"this_property": ["Our DFT code, HSE06 single point with band energies (12 atoms, 3×3×3 k-mesh, bands at 6 k-points): 7.0 min on 16 vCPUs (Intel Xeon)."]}}